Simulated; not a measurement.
{"material": "amorphous Hf₇₁Si₂₃La₆ oxide", "family": "amorphous high-κ oxides", "design": {"base": "Hf", "second": "Si", "second_percent": 23, "third": "La", "third_percent": 6, "fourth": null, "fourth_percent": 0, "nitrogen": 0}, "nominal_atomic_percent": {"Hf": 23.91, "La": 2.02, "O": 66.33, "Si": 7.74}, "method": "One cell of this glass, which learned potentials quenched from the melt and DFT then relaxed. One cell's values scatter about the glass's. Springs kept the hot anions from pairing. So fast a quench leaves more disorder than a real glass has, and the composition may really crystallise or unmix. VASP then calculated the cells in r²SCAN+rVV10 at one k-point, without spin. A cell counts as relaxed if no force is over 0.15 eV/Å. A learned potential proposes how the ions follow a strain or a field, and directions in which it slides are pinned. That can leave one cell's modulus a fifth too high. The moduli are Voigt's averages, an upper bound. Neighbours are counted within 1.32 times the cation's usual distance to its three nearest anions, and their means are over the cations. The mean bond length averages each kind of bond's median. The formation energy is from the elements' crystals and molecules, whose runs had their own cutoff and k-meshes, with no correction. The electrons' responses are plain r²SCAN's. The spectrum is of independent electrons on a finer mesh, with the empty bands raised by HSE06's shift. Tauc's line is fitted where α is 30,000 to 200,000 per cm, and no gap is given where it ends well below the cells' lowest transitions. The index is at 633 nm, from ε∞ in a finite field, with that spectrum's dispersion.", "check_against_measurements": {"summary": "Against measurements on dense films and bulk glasses of oxides and oxynitrides, this method's mean error, and its root-mean-square error in a change, were: density 1% low and 5% (45 cases); Young's modulus 18% low and 21% (29 cases); index 1% high and 3% (34 cases); dielectric constant κ 3% low and 37% (76 cases); Tauc gap 13% low and 23% (31 cases, and 1 with no value). Over amorphous materials of all sorts, they were 1% high and 2% for 50 bond lengths, and 1% high and 13% for 53 coordination numbers. No formation energy or thermal conductivity was compared.", "properties": {"density": {"bar": "met", "least_change_taken_as_resolved": "12%"}, "Young's modulus": {"bar": "missed, with an error in a change of 21% (23% among films), against a bar of 11% and 64% for predicting no change", "least_change_taken_as_resolved": "26%"}, "refractive index": {"bar": "missed, with an error in a change of 4.1% among films, against a bar of 3.5% and 19% for predicting no change", "least_change_taken_as_resolved": "7%"}, "dielectric constant κ": {"bar": "missed, with an error in a change of 37% (45% among films), against a bar of 15% and 90% for predicting no change", "least_change_taken_as_resolved": "57%"}, "Tauc gap": {"bar": "missed, with an error in a change of 23%, against a bar of 9% and 39% for predicting no change", "least_change_taken_as_resolved": "26%"}, "mean bond length": {"bar": "missed, with an error in a change of 2.7% among films, against a bar of 2% and 22% for predicting no change", "least_change_taken_as_resolved": "4%"}, "mean coordination number": {"bar": "missed, with an error in a change of 13% (15% among films), against a bar of 10% and 69% for predicting no change", "least_change_taken_as_resolved": "17%"}}}, "atoms_in_the_cell": {"Hf": 24, "La": 2, "O": 67, "Si": 8}, "density_g_per_cm3": 7.542, "youngs_modulus_gpa": 81.93, "mean_coordination": 5.735, "mean_bond_length_angstrom": 2.057, "formation_energy_ev_per_atom": -3.525, "static_dielectric_constant": 18.691, "refractive_index": 1.956, "tauc_gap_ev": 5.683, "bulk_modulus_gpa": 68.85, "shear_modulus_gpa": 31.471, "electronic_dielectric_constant": 3.729, "hse06_gap_between_levels_at_gamma_ev": 5.379, "failures": [], "structure_from_the_learned_potential": {"cubic_cell_side_angstrom": 10.896, "positions_angstrom": {"Hf": [[0.602, 4.456, 3.459], [6.2, 3.269, 4.976], [9.733, 4.543, 6.531], [8.567, 4.186, 2.403], [3.953, 6.026, 5.827], [2.129, 2.679, 0.465], [1.808, 10.783, 2.913], [6.746, 6.051, 6.774], [3.948, 9.472, 5.164], [7.626, 2.516, 7.995], [5.046, 10.583, 9.997], [4.544, 3.241, 8.331], [10.747, 2.258, 8.794], [10.08, 7.927, 9.027], [9.859, 10.196, 2.123], [4.837, 7.572, 8.542], [9.922, 4.924, 10.455], [4.626, 4.592, 2.539], [0.713, 7.687, 5.206], [5.102, 8.558, 1.504], [2.676, 7.164, 2.828], [2.381, 0.402, 8.169], [4.49, 1.381, 2.474], [1.369, 6.011, 7.798]], "La": [[9.7, 0.494, 5.728], [6.835, 6.13, 10.892]], "O": [[0.429, 5.749, 5.828], [2.804, 8.291, 1.034], [4.818, 10.533, 1.125], [9.162, 3.789, 8.809], [0.919, 10.055, 1.186], [2.721, 4.662, 6.648], [7.727, 9.076, 6.512], [2.814, 5.427, 1.244], [6.911, 0.183, 10.034], [6.27, 3.235, 9.252], [9.926, 8.835, 5.18], [6.566, 4.016, 2.934], [10.369, 4.822, 1.722], [9.147, 6.848, 10.437], [6.759, 6.873, 8.593], [0.076, 0.412, 3.549], [0.488, 0.723, 7.489], [2.819, 9.931, 9.835], [7.075, 8.459, 1.571], [0.55, 7.877, 7.293], [7.613, 7.954, 4.121], [1.214, 3.096, 5.002], [5.698, 2.563, 6.787], [2.846, 10.057, 6.672], [2.818, 2.215, 7.151], [4.344, 6.201, 10.025], [6.391, 1.088, 2.547], [5.225, 8.534, 10.353], [2.775, 7.56, 5.187], [2.695, 0.99, 1.469], [3.111, 7.014, 7.69], [9.514, 2.492, 6.769], [0.684, 3.775, 7.539], [3.532, 0.175, 3.921], [1.436, 3.162, 2.243], [8.466, 10.711, 3.501], [3.188, 3.89, 9.92], [7.456, 0.576, 7.227], [5.549, 9.634, 8.096], [7.713, 1.967, 4.673], [9.019, 1.297, 9.214], [5.041, 5.165, 7.57], [9.576, 8.304, 2.379], [3.327, 5.446, 3.851], [5.72, 5.279, 5.076], [0.664, 8.498, 10.118], [5.288, 7.542, 6.37], [1.606, 5.915, 9.81], [5.111, 6.447, 1.8], [10.264, 5.905, 8.361], [0.372, 3.43, 10.452], [4.208, 3.046, 1.318], [1.595, 8.931, 3.633], [8.926, 9.533, 8.96], [7.66, 4.222, 6.613], [4.267, 8.458, 3.336], [8.64, 6.658, 6.15], [9.621, 4.313, 4.32], [8.821, 2.162, 2.299], [1.465, 1.401, 9.784], [5.653, 10.337, 5.572], [4.178, 1.228, 9.029], [4.531, 2.852, 3.963], [8.204, 4.324, 0.364], [0.884, 6.498, 3.435], [9.133, 10.664, 0.431], [7.973, 6.161, 2.237]], "Si": [[7.823, 1.276, 3.188], [6.553, 10.169, 6.892], [8.486, 8.141, 5.452], [1.829, 9.217, 0.059], [1.852, 3.292, 6.431], [8.096, 7.697, 2.582], [2.999, 5.456, 10.511], [8.481, 10.796, 9.873]]}}, "structure_relaxed_by_dft": {"cubic_cell_side_angstrom": 10.885, "positions_angstrom": {"Hf": [[0.629, 4.448, 3.454], [6.203, 3.274, 5.01], [9.72, 4.578, 6.493], [8.564, 4.199, 2.418], [3.916, 6.029, 5.813], [2.158, 2.666, 0.462], [1.844, 10.762, 2.894], [6.73, 6.104, 6.719], [3.993, 9.424, 5.178], [7.638, 2.523, 8.026], [5.041, 10.59, 10.006], [4.559, 3.274, 8.338], [10.748, 2.268, 8.81], [10.046, 7.915, 8.993], [9.878, 10.211, 2.136], [4.808, 7.601, 8.529], [9.942, 4.912, 10.472], [4.642, 4.6, 2.581], [0.699, 7.696, 5.192], [5.093, 8.542, 1.506], [2.628, 7.163, 2.806], [2.402, 0.42, 8.16], [4.509, 1.382, 2.485], [1.353, 6.007, 7.793]], "La": [[9.763, 0.605, 5.669], [6.842, 6.129, 10.861]], "O": [[0.452, 5.75, 5.818], [2.79, 8.298, 1.023], [4.847, 10.52, 1.147], [9.164, 3.763, 8.883], [0.926, 10.07, 1.156], [2.702, 4.661, 6.646], [7.671, 8.982, 6.577], [2.798, 5.462, 1.26], [6.892, 0.26, 10.004], [6.274, 3.305, 9.266], [9.916, 8.894, 5.209], [6.581, 4.011, 2.972], [10.388, 4.806, 1.736], [9.153, 6.829, 10.425], [6.719, 6.878, 8.556], [0.13, 0.444, 3.551], [0.529, 0.785, 7.455], [2.832, 9.912, 9.803], [7.069, 8.443, 1.559], [0.525, 7.872, 7.285], [7.604, 8.002, 4.127], [1.17, 3.07, 5.025], [5.727, 2.552, 6.826], [2.877, 10.053, 6.664], [2.843, 2.23, 7.155], [4.31, 6.227, 10.005], [6.418, 1.112, 2.515], [5.219, 8.535, 10.347], [2.736, 7.565, 5.188], [2.738, 0.979, 1.454], [3.091, 7.0, 7.68], [9.475, 2.534, 6.802], [0.678, 3.779, 7.545], [3.568, 0.142, 3.907], [1.479, 3.15, 2.249], [8.485, 10.72, 3.516], [3.191, 3.91, 9.926], [7.494, 0.571, 7.221], [5.538, 9.659, 8.103], [7.714, 1.986, 4.676], [9.045, 1.273, 9.21], [5.029, 5.188, 7.524], [9.581, 8.317, 2.398], [3.279, 5.433, 3.853], [5.689, 5.292, 5.049], [0.658, 8.495, 10.075], [5.222, 7.583, 6.335], [1.561, 5.906, 9.819], [5.143, 6.416, 1.782], [10.224, 5.892, 8.321], [0.412, 3.425, 10.461], [4.225, 3.07, 1.344], [1.552, 8.917, 3.601], [8.87, 9.502, 9.008], [7.643, 4.27, 6.63], [4.237, 8.417, 3.334], [8.662, 6.655, 6.095], [9.624, 4.313, 4.328], [8.864, 2.173, 2.321], [1.469, 1.375, 9.784], [5.687, 10.33, 5.565], [4.173, 1.267, 9.062], [4.542, 2.844, 3.993], [8.202, 4.342, 0.398], [0.852, 6.5, 3.432], [9.079, 10.666, 0.473], [7.987, 6.166, 2.286]], "Si": [[7.835, 1.292, 3.188], [6.567, 10.17, 6.904], [8.488, 8.171, 5.459], [1.82, 9.216, 0.031], [1.844, 3.283, 6.441], [8.095, 7.714, 2.59], [2.976, 5.475, 10.514], [8.457, 10.797, 9.891]]}}, "run_times": ["melt and quench on the learned potential PET-MAD-S 1.6 (with VASP's single points, to correct its pressure), 6 runs (98 to 101 atoms): 6,379 to 7,712 s each on 4 vCPUs (AMD EPYC).", "r²SCAN+rVV10 relaxation in VASP, 6 runs (98 to 101 atoms): 505 to 2,772 s each on 16 vCPUs (AMD EPYC, Intel Xeon).", "r²SCAN response to a field in VASP, 4 runs (98 to 101 atoms): 1,038 to 2,305 s each on 16 vCPUs (AMD EPYC, Intel Xeon).", "r²SCAN+rVV10 force constants in VASP, 4 runs (98 to 101 atoms): 791 to 1,494 s each on 16 vCPUs (AMD EPYC).", "r²SCAN+rVV10 elastic constants in VASP, 6 runs (98 to 101 atoms): 761 to 1,760 s each on 16 vCPUs (AMD EPYC, Intel Xeon).", "HSE06 levels in VASP, 4 runs (98 to 101 atoms): 190 to 408 s each on 16 vCPUs (AMD EPYC, Intel Xeon).", "r²SCAN optical spectrum in VASP, 4 runs (98 to 101 atoms): 795 to 1,044 s each on 16 vCPUs (AMD EPYC, Intel Xeon)."]}